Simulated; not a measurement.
{"material": "amorphous Hf₇₇La₁₈Si₅ oxide", "nominal_atomic_percent": {"Hf": 26.46, "La": 6.19, "O": 65.64, "Si": 1.72}, "how_its_cells_were_made": "The learned potential PET-MAD-S 1.6 cooled 6 melts of about 99 atoms (starting temperature 4300 to 4500 K) at 95 to 99 K/ps, with its pressure corrected to DFT's, to 45% of their starting temperature, and then to 300 K in a few ps. VASP, in r²SCAN+rVV10 without spin, then relaxed each glass's atoms and volume at 0 K. Springs kept the hot anions from pairing. So fast a quench leaves more disorder than a real glass has, and the composition may really crystallise or unmix.", "cells": 6, "density": {"method": "The volume that VASP's r²SCAN+rVV10 gave after the learned potential's quench.", "known_error": "It was 4% from the measured density (root mean square) in 45 oxide glasses and dense films.", "g_per_cm3": 8.6}, "thermal_conductivity": {"method": "Calculated by the harmonic theory of Allen and Feldman, in r²SCAN+rVV10 without spin, by our plane-wave PAW DFT code. That relaxed each cell's atoms again at its volume, to 0.003 eV/Å, and found its force constants by perturbation theory, at 500 eV and Γ. They were interpolated to 4×4×4 wavevectors, with the long-ranged forces of the Born charges. A mode's diffusivity sums its couplings to the others by the heat flux, and we gave that sum's delta function a Gaussian's standard deviation of 1.1 meV, which is four spacings of the lower half of the modes. The modes have Bose–Einstein statistics, and the structure is frozen at every temperature. Anharmonicity, the long free paths of sound waves, any electrons' heat and a film's interfaces are left out.", "known_error": "It usually reads low, and it failed its check on films. For about 55 bulk oxide glasses at room temperature, it gave a median 0.8 of the measured value, and 0.65 to 1.1 for eight in ten. About a quarter of those were measured as diffusivities, which we multiplied by our own heat capacities. For 19 oxide and nitride films the median was 0.8 too, but that range was 0.5 to 1.6, and it predicted the changes between one laboratory's films no better than assuming none. In–Zn and In–Ga–Zn oxides read 0.45 to 0.75, and no oxide of Hf or Zr could be checked. Other temperatures are nearly unchecked, and the cold values can be much lower still, as Si₃N₄'s was at 100 K.", "numerical_tests": "In tests on three to fourteen oxide cells each, other k-points, a higher cutoff or HSE06 moved the value at 300 K by under 2%. Twice the atoms moved Al₂O₃'s by 2%, and SiO₂'s by −1 ± 8%. VASP's force constants, with our own sum, agreed within 3% in two cells.", "cautions": ["Some of these results are doubtful; see the notes after them."], "at_300_k_w_per_m_k": 0.806, "its_standard_error_over_the_cells": 0.01, "by_cell_at_300_k_w_per_m_k": {"1": 0.839, "2": 0.828, "3": 0.819, "4": 0.771, "5": 0.796, "6": 0.783}, "thermal_diffusivity_at_300_k_mm2_per_s": 0.328, "by_temperature_w_per_m_k": {"100 K": 0.413, "150 K": 0.561, "200 K": 0.671, "250 K": 0.75, "300 K": 0.806, "400 K": 0.875, "500 K": 0.913, "600 K": 0.936}, "notes_on_the_results": {"cautions": ["In cell 1, some interpolated modes away from Γ are imaginary, and are left out."]}}, "minimum_thermal_conductivity": {"method": "Cahill and Pohl's formula, for comparison, with the speeds of sound from Voigt's averages of VASP's r²SCAN+rVV10 elastic constants. For those a learned potential proposed how the ions follow a strain.", "known_error": "For about 75 oxides and nitrides, the value at 300 K was a median 1.0 times the measured one, and 0.7 to 1.6 for eight in ten. Such cells' Young's moduli average about a fifth under the measured ones, so the speeds are probably a tenth low.", "longitudinal_and_transverse_speeds_km_per_s": [4.73, 2.38], "at_300_k_w_per_m_k": 0.87, "at_high_temperature_w_per_m_k": 0.96}, "thermodynamics": {"method": "Our harmonic sums over the same r²SCAN+rVV10 modes of our DFT code, at constant volume.", "known_error": "They weren't checked against measurements. They leave out anharmonicity, expansion, the glass transition and the configurational entropy.", "heat_capacity_j_per_g_k": {"100 K": 0.125, "150 K": 0.183, "200 K": 0.228, "250 K": 0.261, "300 K": 0.286, "400 K": 0.317, "500 K": 0.335, "600 K": 0.346}, "vibrational_entropy_at_300_k_j_per_k_and_mole_of_atoms": 21.0, "zero_point_energy_mev_per_atom": 66.6}, "vibrations": {"method": "Our sums over the same harmonic r²SCAN+rVV10 modes and Allen–Feldman diffusivities of our DFT code, with the cells pooled. A participation ratio is 1 where all atoms share a mode's energy equally.", "known_error": "They weren't checked against measurements. In four cells of various glasses, VASP's wavenumbers agreed within about 5 cm⁻¹ (root mean square). So small a cell describes the lowest band poorly, and overstates a localised mode's participation ratio.", "columns": ["per cent of the modes", "their mean diffusivity in mm²/s", "per cent of the conductivity at 300 K", "their mean participation ratio at Γ", "per cent of the infrared intensity at Γ, by the Born charges of every cell"], "by_wavenumber_per_cm": {"0 to 100": [11.1, 0.513, 22.6, 0.23, 1.3], "100 to 200": [19.8, 0.361, 27.5, 0.3, 5.9], "200 to 300": [14.8, 0.252, 13.2, 0.34, 19.5], "300 to 400": [13.7, 0.302, 13.2, 0.33, 27.9], "400 to 500": [13.5, 0.291, 10.8, 0.31, 19.5], "500 to 600": [11.9, 0.28, 7.7, 0.29, 12.9], "600 to 700": [6.9, 0.27, 3.5, 0.25, 5.2], "700 to 800": [5.1, 0.174, 1.4, 0.16, 2.8], "800 to 900": [1.5, 0.031, 0.1, 0.04, 1.3], "900 to 1000": [1.3, 0.037, 0.0, 0.04, 2.7], "1000 to 1100": [0.3, 0.056, 0.0, 0.03, 1.0]}}, "dielectric_response": {"method": "Perturbation theory in r²SCAN+rVV10 by our DFT code, on a shifted 2×2×2 mesh, with the ions' part from the harmonic modes at Γ. One soft mode can dominate that part in a cell, so these are medians over every cell.", "known_error": "These weren't themselves checked against measurements. In 356 oxide cells both constants were a median 2% above those of a method in VASP, whose static constant erred by about 25% against measured oxides. That one was 1.6 to 1.8 times too high for five of nine films with much La or Zr, and only 0.4 to 0.6 of the four highest measured constants, those of Nb₂O₅, SrTa₂O₆, LaLuO₃ and a bismuth borate.", "electronic_dielectric_constant": 4.26, "static_dielectric_constant": 20.4, "mean_born_charges_e": {"Hf": 4.92, "La": 4.31, "O": -2.47, "Si": 3.48}}, "run_times": ["r²SCAN+rVV10 relaxation, perturbation theory with a field and Allen–Feldman sums in our DFT code, 6 runs (99 atoms): 773 to 934 s each on 16 vCPUs (AMD EPYC)."]}